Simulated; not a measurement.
{"formula": "Ca4AgAu2", "space_group": "Cm", "property": "Bader charges", "method": {"name": "r²SCAN, with Bader's analysis of the density", "program": "our DFT code", "known_error": "In our tests on over 100 crystals, our DFT code's and VASP's mean charges of an element differed by 0.01 e in the median, and by about 0.3 e at most, in perchlorates, where our DFT code's match a calculation with all the electrons."}, "notes": ["Sites are numbered by element in the order of the structure's list, and are given only where an element's atoms differ by 0.05 e or more.", "A Bader charge is not an oxidation state: in a salt it's usually smaller, and in an alloy it also counts how the atoms share the space.", "Our own script averages the atoms' charges, and gives any maximum of the density on a bond between two like atoms of a non-metal or metalloid to those atoms.", "Electrons between the atoms, as in an electride, count as an atom's unless the density has a maximum there.", "The values leave out spin–orbit coupling."], "structure": {"cell": {"a": 11.74, "b": 9.154, "c": 7.952, "beta": 109.73}, "sites": [["Ca", "2a", 0, 0, 0], ["Ca", "2a", -0.001, 0, 0.4902], ["Ca", "2a", 0.4927, 0, 0.4879], ["Ca", "2a", 0.494, 0, 0.9967], ["Ca", "4b", 0.2185, 0.2441, 0.3551], ["Ca", "4b", 0.2277, 0.2437, 0.855], ["Ag", "2a", 0.7768, 0, 0.1298], ["Ag", "2a", 0.7815, 0, 0.6374], ["Au", "2a", 0.2733, 0, 0.1283], ["Au", "2a", 0.2821, 0, 0.6363], ["Au", "4b", 0.4392, 0.2522, 0.2162]], "relaxed_in": "r²SCAN", "starting_structure": "a calculated one from the Alexandria database"}, "values": {"mean_charges_e": {"Ca": 1.32, "Ag": -1.6, "Au": -1.84}, "charges_of_unlike_sites_e": {"Ca1": 1.3, "Ca2": 1.3, "Ca3": 1.32, "Ca4": 1.31, "Ca5": 1.37, "Ca6": 1.28, "Ag1": -1.3, "Ag2": -1.9, "Au1": -1.64, "Au2": -2.13, "Au3": -1.79}, "mean_basin_volumes_Å3": {"Ca": 17.4, "Ag": 44.3, "Au": 43.5}}, "ground_state": {"method": "r²SCAN", "program": "our DFT code", "energy_above_hull_meV_per_atom": 47, "magnetic_order": "none"}, "run_times": {"this_property": ["Our DFT code, r²SCAN single point with Bader charges (14 atoms, 245 k-points): 28 s on 16 vCPUs (AMD EPYC)."]}}